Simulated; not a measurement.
{"formula": "HgCr5Se8", "space_group": "C2/m", "property": "magnetic ground state among collinear orders", "method": {"name": "r²SCAN", "program": "dft", "known_error": "On metals of V to Ni other than oxides and halides in our tests, it told rightly whether a magnet has a net moment or is an antiferromagnet in 82 of 96, made strong magnets' net moments 14% too large on average, and gave moments to 13 of 22 that have no magnetic order. Its competing phases and elements may have used any of our builds. Put on one zero, their energies agreed within 0.13 meV per atom in nine of ten, but about one magnetic run in fifty ended in another state."}, "notes": ["The moments are spins alone, and a site's is that within a sphere whose radius is about 0.4 of its atom's shortest bond.", "A label such as Cr1 counts that element's sites, in the structure's order.", "The values with spin–orbit coupling rest on a further run, with no atom moved and the spins started along c. All the others leave it out.", "The polarisation is averaged over about 0.1 eV.", "Without a U, r²SCAN can turn an insulating sulfide or selenide with moments into a metal, as r²SCAN did GaV₄S₈ in our tests, though most such metals had no gap in HSE06 either.", "r²SCAN can give a metal moments that are too large, or that the real one lacks, and can choose the wrong order.", "r²SCAN's large moments on Cr made several metals' volumes over 5% too large in our tests."], "caution": "Some of these results are doubtful; see the notes after them.", "structure": {"cell": {"a": 18.93, "b": 3.631, "c": 9.044, "beta": 104.45}, "sites": [["Hg", "2a", 0, 0, 0], ["Cr", "2d", 0, 0.5, 0.5], ["Cr", "4i", 0.157, 0, 0.476], ["Cr", "4i", 0.2046, 0, 0.839], ["Se", "4i", 0.0751, 0, 0.6557], ["Se", "4i", 0.2619, 0, 0.3432], ["Se", "4i", 0.3296, 0, 0.0062], ["Se", "4i", 0.4141, 0, 0.6754]], "relaxed_in": "r²SCAN", "starting_structure": "a calculated one from the Alexandria database"}, "values": {"magnetic_order": "ferromagnetic", "kind_of_order_is_decided_in_this_method": true, "net_moment_μB_per_formula_unit": 14.0, "magnetisation_T": 0.54, "site_moments_μB": {"Hg": -0.1, "Cr1": 2.88, "Cr2": 2.89, "Cr3": 2.91, "Se1": -0.17, "Se2": -0.14, "Se3": -0.2, "Se4": -0.21}, "spin_polarisation_at_fermi_level_percent": 99, "whole_band_gap_of_the_insulating_spin_eV": 1.57, "with_spin_orbit": {"sizes_of_spin_moments_μB": {"Cr": 2.9, "Se": 0.18}, "net_spin_moment_μB_per_formula_unit": 14.05}, "without_it_on_the_same_k_points": {"sizes_of_spin_moments_μB": {"Cr": 2.9, "Se": 0.18}, "net_spin_moment_μB_per_formula_unit": 14.0}, "list_of_orders": [{"order": "parallel spins", "energy_meV_per_magnetic_atom": 0}, {"order": "spins opposed in all of the Cr2–Cr3 pairs at 3.18 Å, none of the Cr3–Cr3 pairs at 3.50 Å, none of the Cr1–Cr2 pairs at 3.54 Å, all of the Cr2–Cr2 pairs at 3.89 Å, all of the Cr1–Cr3 pairs at 4.67 Å and all of the Cr2–Cr3 pairs at 4.83 Å", "energy_meV_per_magnetic_atom": 24}, {"order": "spins opposed in none of the Cr2–Cr3 pairs at 3.18 Å, none of the Cr3–Cr3 pairs at 3.50 Å, none of the Cr1–Cr2 pairs at 3.54 Å, all of the Cr2–Cr2 pairs at 3.89 Å, none of the Cr1–Cr3 pairs at 4.67 Å and none of the Cr2–Cr3 pairs at 4.83 Å", "energy_meV_per_magnetic_atom": 27}]}, "ground_state": {"method": "r²SCAN", "program": "dft", "energy_above_hull_meV_per_atom": 40}, "notes_on_the_results": {"notes": ["By their coarse meshes of k-points, the list's energies can be several meV off.", "This is the lowest state found from 29 collinear starts. The list's distances and energies, per Cr, are from rougher runs with fewer k-points, on the structure relaxed from parallel spins. With the two compared states relaxed and with the full k-points, the best other state lies 17.8 meV per Cr higher. The list leaves out further states, from +29 up.", "The best other state, which lay at +24 meV per Cr in the rougher runs, has relaxed into a structure that differs from the ground state's by a strain of up to 2.0% and shifts of up to 0.04 Å. A start with parallel spins that is relaxed from there reaches no clearly lower form.", "The ground state's Fermi level lies about 0.4 eV below a gap of about 0.3 eV, with 1 hole between them for every 14 atoms. It is a half-metal, with its gap in the minority spin."]}}